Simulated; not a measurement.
{"formula": "NiCu", "space_group": "P-3m1", "property": "optical response and colour of a metal", "method": {"name": "r²SCAN", "program": "dft", "known_error": "In our tests on 21 metals, its reflectance near 633 nm missed the measured one by 4 percentage points in the median, but by 19 to 28 in copper, TiN and AuAl₂, and in an earlier test by 38 in VN."}, "notes": ["The spectrum is that of independent particles, without local fields or spin–orbit coupling. The free electrons' damping isn't calculated, but taken as 0.1 eV. The transitions between bands are smeared by 0.1 eV, and their lifetimes, which would smooth peaks and dips, are left out.", "A reflectance is a flat surface's at normal incidence, and the colour is that of its mirror reflection in daylight. They and ε are means over polarisations. The film is free-standing and has that mean ε, and the sunlight is AM1.5G. The sphere is far smaller than the wavelength, and a value for a range is a mean over photon energy.", "r²SCAN puts the filled d bands of Cu too high, so any transitions from them begin too low, in a true metal by some tenths of an eV. These are the figures of the magnetic order that is given, and can change much with that order. The plasma energy and colour can be far off if the moments are false.", "The lowest plasmon is taken as the first energy at which ε₁ rises through zero with an ε₂ under 2, or under 5 if that zero is sharp.", "The remaining notes are on the crystal's structure and ground state.", "r²SCAN can give a metal moments that are too large, or that the real one lacks, and can choose the wrong order."], "caution": "The crystal's structure or ground state is in some doubt; see the notes after the results.", "structure": {"cell": {"a": 2.486, "c": 8.201}, "sites": [["Ni", "2d", "1/3", "2/3", 0.1196], ["Cu", "2d", "1/3", "2/3", 0.6277]], "relaxed_in": "r²SCAN", "starting_structure": "a calculated one from the Alexandria database"}, "values": {"unscreened_plasma_energy_of_free_electrons_eV": 5.65, "least_unscreened_plasma_energy_over_polarisations_eV": 5.09, "polarisation_of_plasmon_and_onset": "across c", "lowest_plasmon_eV": null, "interband_onset_eV": null, "reflectance_percent": {"450 nm": 64, "550 nm": 67, "633 nm": 68, "650 nm": 68}, "permittivity_at_633_nm": {"ε1": -12, "ε2": 20}, "interband_ε2": {"0.5 eV": 107, "0.75 eV": 64, "1 eV": 38, "1.25 eV": 31, "1.5 eV": 24, "2 eV": 20, "3 eV": 9.4, "5 eV": 4.5}, "plasmonic_quality_−ε1/ε2_at_633_nm": 0.56, "colour_CIELAB": {"L*": 86, "a*": 0, "b*": 3, "C*": 3}, "sunlight_absorbed_by_an_opaque_piece_percent": 28, "daylight_through_a_10_nm_film_percent": 23, "width_of_hyperbolic_range_eV": 0.0, "absorption_of_a_small_sphere_in_water_um2_per_um3": {"400 to 700 nm": 17, "700 to 1350 nm": 3.6}, "mean_interband_ε2_from_800_to_2500_nm": 49}, "ground_state": {"method": "r²SCAN", "program": "dft", "energy_above_hull_meV_per_atom": 44, "magnetic_order": "antiferromagnetic", "kind_of_order_is_decided_in_this_method": false}, "notes_on_the_results": {"notes": ["The free electrons' plasma energy is 5.65 eV (5.9 across c and 5.1 along c). The plasmon is given for light polarised across c, where the crystal conducts best. That polarisation's ε₁ first rises through zero at 5.01 eV, but with an ε₂ of 4.6 that is too damped to count as a plasmon. With such a loss a zero counts only if its width is under a fifth of its energy, and this one's width is 1.58 eV. That polarisation has no plasmon up to 24 eV. By axis, the lowest plasmons are: none under 8 eV (a zero at 5.01 eV is too damped) across c and 4.82 eV along c.", "Up to 8 eV, the mean ε₂ of the transitions between bands has a local peak of 7.7 at 5.4 eV. For light polarised across c, the ε₂ of the transitions between bands is already over 1 at 0.3 eV, the lowest energy that is looked at, so no onset is given.", "At 633 nm, depending on the polarisation, it reflects 65% across c and 73% along c, a contrast of 9 points by the unrounded values.", "Between 0.5 and 5 eV, a small sphere of it in water absorbs with its most prominent peak at 4.52 eV, where its cross-section for each volume is 95 μm² per μm³ and ε is −1.7 + 4.2i for the polarisation that absorbs most. The sphere's plasmon needs ε₁ near −3.5 and a small ε₂.", "From 4.82 eV to 5.00 eV, ε₁ is negative for one polarisation and positive for another. But to count as hyperbolic it has to be larger in size than ε₂ in both, and no such range is 0.05 eV wide. Within that stretch it comes nearest at 4.89 eV, where ε is −0.63 + 4.4i across c and 0.61 + 3.9i along c.", "The remaining notes are on the crystal's structure and ground state.", "Another structure of this formula, one from the Materials Project in space group R-3m, lies 5 meV per atom below the crystal.", "The magnetic order is undecided, since the lowest states are too close to rank with confidence."]}, "run_times": {"this_property": ["r²SCAN single point with independent-particle optics (8 atoms, 2,916 k-points, 50 empty bands, spin-polarised): 54 min on 16 vCPUs (AMD EPYC)."]}}